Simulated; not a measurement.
{"what": "Modifying a surface, as before an etch: added H, on bare Ag(111)", "coverage": "6 H atoms in the cell, which is 6.9 per nm², or 1/2 for each (1×1) cell of the unreconstructed face", "series": "The coverage changes, through 1, 3, 4, 6, 9, 12, 18 and 24 in the cell.", "method": "Plane-wave PAW DFT in our DFT code, with a smooth cutoff centred on 570 eV, a shifted 4×4 mesh, a dipole correction, and Gaussian smearing of 0.2 eV, extrapolated to zero. Slabs and gases were relaxed in r²SCAN+rVV10. RPBE and rev-vdW-DF2 are single points on the r²SCAN+rVV10 structures and lattice, and of those only rev-vdW-DF2 has dispersion. The cell keeps the untreated lattice, so a modified layer can be strained. Energies have no zero-point, thermal or spin–orbit terms, and none is a barrier. Each slab's energy had a search for lower electronic states, spin-polarised ones included. Each gas is the lowest of a few shapes, in each functional's own lowest spin, which needn't be the measured ground state.", "starting_surface": "Ag₆₀, over 86.3 Å². The slab was cut from the bulk crystal, with 5 atomic layers. The lowest 2 are held at the bulk's places.", "search": "Basin hopping with short anneals, on the learned potentials PET-MAD-XS and PET-MAD-S (1.6), which have no spin, tried 11,957 structures, with the added atoms on the surface, in its bonds and beneath it. The lowest structures at a lower coverage (repeated at other sites) and with other added elements were also tried here, first on a learned potential. The surface's own atoms could move, but none was added or lost. A structure didn't count if a molecule had come off (but for a hydride that hydrogen bonds hold), if two like added atoms had bonded, if one lay among the held atoms, or if it stood over 6 Å above the starting top. DFT calculated 17 of them and relaxed 16, with PET-MAD-S choosing the optimiser's steps. DFT ranked them without spin, apart from the few that had a search for lower states. The lowest in this cell needn't be the real surface's form, nor one that it can reach.", "known_errors": "This kind's check against measurements passed for structures, and missed for energies and levels. In r²SCAN+rVV10, 25 bond lengths of adatoms on metals, Si and Ge were off by a mean 1.3% (0.03 Å), and the commonest site was right in all 30 layers, though for I on Ni(100) the lowest structure was a rebuilt one, and not the measured overlayer. It overbound H, O, Cl and I on metals by a mean 12% of the bond to the free atom (0.41 eV in 14 cases, against a mark of 8%), and by 28% in the four with a halogen. On those 14, rev-vdW-DF2 erred by 12% and RPBE by 5%. They take the lowest calculated coverage, which can be below the measured one. In r²SCAN+rVV10, eight changes of a work function, ionisation energy or electron affinity were off by a mean 38% (0.51 eV, against a mark of 25%), and 11 of 12 measured signs were right. The largest error was 87% (2.6 eV), for O on diamond, where the search found a rebuilt layer that the real surface needn't have. Against nine measured enthalpies of reactions among main-group gases, the bare electronic energies were off by a mean 2% (0.16 eV) in r²SCAN+rVV10, 8% in RPBE, 5% in rev-vdW-DF2 and 2% in HSE06. Against four of tungsten's fluorides, which also lack spin–orbit coupling, r²SCAN+rVV10 overbound by a mean 7% (0.9 eV). Removal energies haven't been checked against measurements, and aren't etch rates. They can jump by several eV between coverages, with how well the hole heals. Of about 1,600 whose remaining atoms another calculation also reached, a fifth were over 10% lower with the rest in its lowest known form. RPBE's removal energies can be far below the others'. In one test each on Si, TiN and HfO₂, relaxing the slabs in RPBE at its own volume raised them by 1, 5 and 19% (up to 0.65 eV), which closed under a fifth of that difference. A second search, twice as hard and from another seed, ended over 0.05 eV a cell above or below the first in 3 of 78 plain overlayers, and in 33 of 76 rebuilt layers. Those 33 differed by a median 3% of the mean reaction energy (0.04 eV), and four by over 10%. On the same structures and one k-point, VASP differed from our DFT code by a mean 0.7% in both 173 reaction energies (0.01 eV) and 100 removal energies (0.03 eV). ", "lowest_structure_in_r²SCAN+rVV10": "The added atoms lie on the surface, and break none of its back bonds.", "reaction_energies_eV (negative is downhill)": [{"reaction": "1/2 H₂(g) → H(surface)", "mean_from_the_starting_surface": {"r²SCAN+rVV10": 0.08, "RPBE": 0.32, "rev-vdW-DF2": 0.17}, "methods_on_its_sign": "they agree", "mean_from_4_to_6_in_the_cell": {"r²SCAN+rVV10": 0.09, "RPBE": 0.31, "rev-vdW-DF2": 0.17}}, {"reaction": "H(g) → H(surface)", "mean_from_the_starting_surface": {"r²SCAN+rVV10": -2.26, "RPBE": -1.97, "rev-vdW-DF2": -2.26}, "methods_on_its_sign": "they agree"}], "taking_off_an_atom": {"about": "The energy to take one atom of the surface into the gas, alone or with ligands from within 5 Å. PET-MAD-S ranked up to 12 unlike atoms that have enough within that reach, mostly with only their own and the nearest others, and DFT relaxed what the easiest of those left behind. That had no further search, so each value is an upper bound on its reaction's energy in this cell. A lone atom was taken from a modified site. Bonds and moves are net changes, since a like atom can drop into the hole. Only these products were tried.", "from_this_surface": [{"leaves_as": "Ag(g)", "its_unpaired_electrons_in_r²SCAN+rVV10": 1, "energy_eV": {"r²SCAN+rVV10": 3.96, "RPBE": 2.46, "rev-vdW-DF2": 3.44}, "methods_on_the_sign": "they agree", "bonds_cut": {"Ag–Ag": 9, "Ag–H": 2}, "atoms_tried": 1, "largest_move_of_the_rest_Å": 0.25}, {"leaves_as": "AgH(g)", "its_unpaired_electrons_in_r²SCAN+rVV10": 0, "energy_eV": {"r²SCAN+rVV10": 3.39, "RPBE": 1.8, "rev-vdW-DF2": 2.83}, "methods_on_the_sign": "they agree", "bonds_cut": {"Ag–Ag": 9, "Ag–H": 3}, "its_ligands": "It had none of its 1 ligand, and took 1 from other atoms.", "atoms_tried": 2, "largest_move_of_the_rest_Å": 0.1}], "from_the_starting_surface": [{"leaves_as": "Ag(g)", "its_unpaired_electrons_in_r²SCAN+rVV10": 1, "energy_eV": {"r²SCAN+rVV10": 3.88, "RPBE": 2.57, "rev-vdW-DF2": 3.41}, "methods_on_the_sign": "they agree", "bonds_cut": {"Ag–Ag": 9}, "atoms_tried": 1, "largest_move_of_the_rest_Å": 0.06}]}, "the_modified_layer": {"about": "All in r²SCAN+rVV10, as means over each group. For the surface's own atoms, two numbers are the values before and after the modification. Bonds are judged by distance. A back bond joins two of the starting surface's atoms, other than H and terminal groups, and counts as broken once it's 25% longer or another atom has gone into it. ICOHP (more negative for a stronger covalent bond, and not a bond energy) and the bond order ICOBI come from our DFT code's own, still provisional projection, and compare only between bonds of the same elements. Bader's charges are left out where their basins are in doubt. Löwdin's depend on the projection, and show only trends.", "added_atoms": [{"atoms": "3 H, bonded to 3 Ag, in an fcc hollow", "height_over_those_Å": 0.91, "Bader_charge_e": -0.23, "Löwdin_charge_e": -0.35, "H–Ag": {"length_Å": 1.902, "ICOHP_eV": -1.23, "ICOBI": 0.18}}, {"atoms": "3 H, bonded to 3 Ag, in an hcp hollow", "height_over_those_Å": 0.94, "Bader_charge_e": -0.22, "Löwdin_charge_e": -0.36, "H–Ag": {"length_Å": 1.906, "ICOHP_eV": -1.22, "ICOBI": 0.18}}], "lowest_and_highest_added_atom_over_the_starting_top_Å": [0.99, 1.02], "mean_distance_to_the_nearest_like_added_atom_Å": {"H": 3.33}, "the_surface's_atoms": [{"atoms": "9 Ag, bonded to 2 H of the added atoms", "rise_Å": 0.08, "Bader_charge_e": [-0.02, 0.15], "change_of_Löwdin_charge_e": 0.31, "back_bonds_an_atom": {"before": 9.0, "kept": 9.0}, "kept_back_bonds": {"to": "Ag", "length_Å": [2.881, 2.904], "ICOHP_eV": [-0.62, -0.53], "ICOBI": [0.099, 0.081]}}], "broken_back_bonds_in_the_cell": 0}, "levels_eV": {"work_function_before_and_after": {"r²SCAN+rVV10": [4.5, 4.74], "RPBE": [4.26, 4.5], "rev-vdW-DF2": [4.74, 4.91]}, "its_change": {"r²SCAN+rVV10": 0.23, "RPBE": 0.24, "rev-vdW-DF2": 0.17}}, "other_structures": {"others_that_r²SCAN+rVV10_relaxed_to_within_0.01_to_0.2_eV_a_cell": 12, "some_with_other_sites_or_bonds (which needn't be the next lowest)": [{"r²SCAN+rVV10_energy_above_this_one_eV_a_cell": 0.03, "added_atoms": "6 H bonded to 3 Ag. Broken bonds of the surface's own: 12. New ones: 12."}, {"r²SCAN+rVV10_energy_above_this_one_eV_a_cell": 0.19, "added_atoms": "6 H bonded to 3 Ag, in an fcc hollow. Broken bonds of the surface's own: 0."}]}, "structure": {"about": "Relaxed in r²SCAN+rVV10, in Cartesian Å, and without its 36 deepest atoms.", "cell": [[9.985, 0.0, 0.0], [-4.993, 8.648, 0.0], [0.0, 0.0, 29.0]], "added": ["H -1.67 8.64 12.41", "H 8.31 2.87 12.41", "H 3.32 5.75 12.41", "H 4.99 8.64 12.39", "H 4.99 2.87 12.39", "H -0.01 5.76 12.39"], "others": ["Ag 4.15 7.19 11.48", "Ag 4.15 1.43 11.48", "Ag -0.84 4.31 11.48", "Ag 6.65 2.87 11.47", "Ag -3.33 8.64 11.47", "Ag 1.66 5.76 11.47", "Ag -0.84 7.20 11.47", "Ag 9.14 1.44 11.47", "Ag 4.15 4.32 11.47", "Ag 6.65 5.76 11.34", "Ag 1.66 8.64 11.34", "Ag 1.66 2.87 11.34", "Ag 3.32 5.75 9.05", "Ag 8.31 2.87 9.05", "Ag -1.67 8.64 9.05", "Ag 0.82 7.19 9.04", "Ag 5.82 4.31 9.04", "Ag 0.82 1.43 9.04", "Ag 5.82 7.20 9.04", "Ag 0.82 4.31 9.04", "Ag 5.82 1.43 9.04", "Ag 3.32 2.87 9.04", "Ag 3.32 8.64 9.04", "Ag -1.67 5.75 9.04"]}, "second_code": {"method": "r²SCAN+rVV10 single points on the same structures, in our DFT code and in VASP (600 eV), in eV. Both use one k-point, so they compare the codes and aren't converged values.", "1/2 H₂(g) → H(surface)": {"our DFT code": -0.02, "VASP": -0.02}}, "run_times": ["r²SCAN+rVV10 relaxation of the starting surface in our DFT code, with other functionals' single points (60 atoms): 1,035 s on 16 vCPUs (AMD EPYC).", "r²SCAN+rVV10 relaxations of a gas in our DFT code, with other functionals' single points, 4 runs (1 to 2 atoms): 29 to 164 s each on 8 vCPUs (AMD EPYC).", "r²SCAN+rVV10 relaxations with the treatment undone, in our DFT code (60 atoms): 52 s on 32 vCPUs (AMD EPYC).", "r²SCAN+rVV10 relaxations of the surfaces that products leave behind, in our DFT code, with other functionals' single points, 2 runs (59 to 65 atoms): 558 to 1,504 s each on 32 vCPUs (AMD EPYC).", "basin hopping on the learned potentials PET-MAD-XS and PET-MAD-S (1.6), 2 runs (66 atoms): 619 to 635 s each on 16 vCPUs (AMD EPYC, Intel Xeon).", "r²SCAN+rVV10 relaxations of a coverage's candidates in our DFT code, with other functionals' single points, 2 runs (66 atoms): 1,346 to 3,449 s each on 32 vCPUs (AMD EPYC, AMD EPYC 9755).", "relaxations with a learned potential, and not DFT, 2 runs (66 atoms): 1 s each on one shared H100.", "single point with r²SCAN+rVV10 in our DFT code, 2 runs (60 to 66 atoms): 131 to 136 s each on 16 vCPUs (AMD EPYC, AMD EPYC 9755)."]}